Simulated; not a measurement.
{"property": "adsorption energy", "adsorbate": "N2", "adsorbate_name": "nitrogen", "adsorbate_formula": "N2", "surface": "bare NiSi(010), in the setting Pnma, whose b is the shortest axis", "series": ["Adsorption of light diatomic gases on bare NiSi(010), in the setting Pnma, whose b is the shortest axis, changing the molecule", "Adsorption of N2 on bare silicides and aluminides, changing the compound"], "definition": "The energy of the slab with one adsorbate, less those of the relaxed clean slab and the free adsorbate, so that a negative one means binding. It has no zero-point, thermal or spin–orbit term.", "method": "Plane-wave PAW DFT, with a dipole correction and Gaussian smearing of 0.2 eV, extrapolated to none. r²SCAN+rVV10 relaxed the slabs at a cutoff of 570 eV with a shifted 2×2 mesh, and their energies are single points with a shifted 3×3 mesh. rev-vdW-DF2, vdW-DF2 and RPBE each relaxed the lowest structure and its references again, with no search of its own (so a looser form may be lower in it) and with the slab scaled to its own lattice, at 510 eV (570 for vdW-DF2). The free adsorbate is in a box, at Γ with 0.01 eV of smearing. The DFT code's cutoffs are the middle of a smooth edge, and its single points have its search for lower electronic states. The slab's runs have no spin.", "slab": "The slab was cut from the bulk crystal, with 5 atomic layers. The lowest 2 are held at the bulk's places. Its cell has 40 Ni and 40 Si, and one adsorbate on one side, which is 0.89 per nm².", "search": "The learned potential PET-MAD with D3 and another learned potential proposed poses from 208 starts and 24 further moves. DFT took a few steps in 10 trials, and went on to relax 3. The search was for the whole molecule, and didn't look for its reactions, whose products may lie much lower. Starts were put in contact, so a barrier may lie between the gas and a structure here.", "known_errors": "This sort of face wasn't checked against measurements. On others r²SCAN+rVV10 mostly bound small adsorbates too strongly, with mean errors of 23% for atoms, radicals and CO on bare metals, 31% for other molecules there and 41% on bare conducting compounds. Against the RPA on its own structures, on Cu, Ru, Mo and TiN, r²SCAN+rVV10 bound molecules more strongly by 0.42 eV on average (44%, in 38 cases), and atoms and radicals by 0.45 eV (12%, in 17). rev-vdW-DF2 did so by 21% and 13%. In 70 random cases, two searches that were at least as thorough as this one differed by over 0.05 eV in five (by up to 1.2 eV, or about 50%), and in a sixth only one of them found a minimum with the molecule whole. So a lower structure is missed in a few per cent or more. In 25 cases, 1.3 to 2 times the area moved the energy by 0.02 eV on average (1%), and 0.19 at most. On ten metallic faces two more held layers moved CO's and O's energies by 0.06 eV on average (2%), and by 0.13 at most.", "notes": ["This five-layer slab takes a (1×2) distortion of up to 0.5 Å, which is calculated and not a measured one, and an adsorbate can change it.", "The energies here count from a higher, metastable form."], "doubts": ["Some of these results are doubtful; see the notes after them."], "adsorption_energy_eV": {"r²SCAN+rVV10": -0.55, "rev-vdW-DF2": -0.43, "vdW-DF2": -0.11, "RPBE": -0.15}, "agreement": "The 4 functionals agree on the sign. They span 0.44 eV, or 80% of r²SCAN+rVV10's value.", "in_r²SCAN+rVV10": {"geometry": {"about": "A bond here is a distance within 0.4 Å of the sum of two covalent radii, or 0.3 Å with H.", "binding": "1 of its N is bonded to 1 Ni of the surface.", "bonds_to_the_surface": {"adsorbate N to surface Ni": {"ang": [1.87], "bond_index_ICOBI": [0.36]}}, "height_of_its_lowest_N_over_the_outermost_Ni_and_Si_ang": 2.06, "its_most_changed_bonds_free_and_adsorbed_ang": {"N–N": [[1.092, 1.104]]}, "largest_move_in_the_slab_but_for_H_ang": {"Ni": 0.29}, "shortest_distance_to_its_periodic_images_ang": 9.99}, "parts_of_the_energy_eV": {"straining_the_slab": 0.16, "straining_the_adsorbate": 0.01, "joining_the_two_in_those_shapes": -0.72}, "rVV10's_term_within_the_whole_eV": -0.12, "bader_charges_e": {"net_on_the_adsorbate's_atoms": -0.17, "at_its_closest_bonds_before_and_after": {"adsorbate N": [0.0, -0.24], "surface Ni": [-0.53, -0.18]}}, "dipole_of_the_free_adsorbate_debye": 0.0, "work_function_clean_and_covered_eV": [4.81, 4.74], "d_band_centre_of_the_clean_site_from_the_fermi_level_eV": {"Ni": -1.97}, "vibrations": {"about": "Harmonic and unscaled. The slab is fixed but for atoms bonded to the adsorbate (unless 6.5 or more times as heavy as their partner), so some modes are partly the slab's. The zero-point change is with all of it fixed. The adsorbed list has only modes with over 12% of their kinetic energy on the adsorbate. Modes against the surface are rough, and those under 100 cm⁻¹ aren't listed.", "free_per_cm": [2430], "adsorbed_per_cm": [2277, 343, 338, 303, 173, 146], "change_of_zero_point_energy_on_adsorption_eV": 0.05}, "structure": {"about": "In Å, from the slab's nearest atom, with z along the outward normal.", "cell_ang": [[10.179, 0.0, 0.0], [0.0, 11.095, 0.0], [0.0, 0.0, 24.0]], "adsorbate": ["N -0.63 0.63 2.84", "N -0.39 0.41 1.78"], "nearest_atoms_of_the_slab": ["Ni 0.00 0.00 0.00", "Si 1.69 1.49 -0.34", "Ni -2.52 -0.68 -0.37", "Si -0.76 -2.23 -0.31", "Si -1.41 0.91 -1.66", "Si -3.39 1.50 -0.30", "Ni 2.59 -0.64 -0.38", "Si 0.92 -0.87 -1.88", "Ni 0.11 2.62 -1.65", "Si -0.84 4.26 -0.22"]}}, "as_the_other_functionals_relaxed_it": {"rev-vdW-DF2": {"lattice_longer_by_percent": 0.9, "binding": "1 of its N is bonded to 1 Ni of the surface. Within the slab 1 Ni–Si bond formed.", "bond_from_its_N_to_Ni_ang": 1.88, "clean_slab's_largest_move_from_r²SCAN+rVV10's_scaled_one_ang": 0.5}, "vdW-DF2": {"lattice_longer_by_percent": 4.0, "bond_from_its_N_to_Ni_ang": 1.98, "clean_slab's_largest_move_from_r²SCAN+rVV10's_scaled_one_ang": 0.5}, "RPBE": {"lattice_longer_by_percent": 1.8, "bond_from_its_N_to_Ni_ang": 1.9}}, "orbital_levels_from_the_vacuum_eV": {"about": "An empty level within 1.2 eV of the vacuum is left out.", "r²SCAN+rVV10": {"free_adsorbate": {"highest_filled": -10.7, "lowest_empty": -1.54}}}, "notes_on_the_results": {"doubts": ["In rev-vdW-DF2 an atom of the slab far from the adsorbate moved by 0.4 Å, so that value may depend on the size of the cell, and compare two forms of the slab."]}, "runs_below": "They are those on the slab with its adsorbate, and any that ran out of memory. The references' had like inputs, and are left out with their warnings. The first steps were stopped after six on purpose, which the DFT code can call a failure.", "run_times": ["relaxations with a learned potential, and not DFT (82 atoms): 12 s on one shared H100.", "search for poses with the learned potential PET-MAD-S 1.6.0 and D3 (82 atoms): 404 s on 16 vCPUs (Intel Xeon).", "r²SCAN+rVV10 first steps from several poses in the DFT code, 3 runs (82 atoms): 313 to 1,314 s each on 8 vCPUs (AMD EPYC, Intel Xeon).", "r²SCAN+rVV10 relaxation, 3 runs (82 atoms): 53 to 206 s each on 8 vCPUs (AMD EPYC).", "r²SCAN+rVV10 forces at displaced structures, for vibrations, in the DFT code (82 atoms): 2,565 s on 8 vCPUs (Intel Xeon).", "r²SCAN+rVV10 single point (82 atoms): 911 s on 8 vCPUs (Intel Xeon).", "rev-vdW-DF2 relaxation (82 atoms): 250 s on 8 vCPUs (AMD EPYC).", "rev-vdW-DF2 single point (82 atoms): 81 s on 8 vCPUs (AMD EPYC).", "vdW-DF2 relaxation (82 atoms): 161 s on 8 vCPUs (AMD EPYC).", "vdW-DF2 single point (82 atoms): 153 s on 8 vCPUs (Intel Xeon).", "RPBE relaxation (82 atoms): 140 s on 8 vCPUs (AMD EPYC).", "RPBE single point (82 atoms): 87 s on 8 vCPUs (Intel Xeon)."]}